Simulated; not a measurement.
{"formula": "Pd6AlSn2", "space_group": "P-62m", "property": "Bader charges", "method": {"name": "r²SCAN, with Bader's analysis of the density", "program": "our DFT code", "known_error": "In our tests on over 100 crystals, our DFT code's and VASP's mean charges of an element differed by 0.01 e in the median, and by about 0.3 e at most, in perchlorates, where our DFT code's match a calculation with all the electrons."}, "notes": ["Sites are numbered by element in the order of the structure's list, and are given only where an element's atoms differ by 0.05 e or more.", "A Bader charge is not an oxidation state: in a salt it's usually smaller, and in an alloy it also counts how the atoms share the space.", "Our own script averages the atoms' charges, and gives any maximum of the density on a bond between two like atoms of a non-metal or metalloid to those atoms.", "Electrons between the atoms, as in an electride, count as an atom's unless the density has a maximum there.", "The values leave out spin–orbit coupling."], "values": {"mean_charges_e": {"Pd": -0.56, "Al": 1.94, "Sn": 0.7}, "charges_of_unlike_sites_e": {"Pd1": -0.42, "Pd2": -0.7}, "mean_basin_volumes_Å3": {"Pd": 18.0, "Al": 5.6, "Sn": 16.4}}, "structure": {"cell": {"a": 7.068, "c": 3.38}, "sites": [["Pd", "3f", 0.3785, 0, 0], ["Pd", "3g", 0.7424, 0, 0.5], ["Al", "1a", 0, 0, 0], ["Sn", "2d", "1/3", "2/3", 0.5]], "relaxed_in": "r²SCAN", "starting_structure": "a calculated one from the Alexandria database"}, "ground_state": {"method": "r²SCAN", "program": "our DFT code", "energy_above_hull_meV_per_atom": 4, "magnetic_order": "none"}, "run_times": {"this_property": ["Our DFT code, r²SCAN single point with Bader charges (9 atoms, 735 k-points): 37 s on 4 vCPUs (AMD EPYC)."]}}